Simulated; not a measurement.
{"formula": "Rb3Pr2TbS6", "space_group": "C2/m", "property": "effective masses", "method": {"name": "r²SCAN+rVV10 without spin–orbit coupling or phonons, as the bare bands' conductivity masses, averaged over each edge's carriers at 300 K", "program": "Our DFT code and BoltzTraP2 26.3.1", "known_error": "We have no test with 4f electrons in the core, and in our tests against HSE06 with spin–orbit coupling, r²SCAN's mean masses were 8% off for the electrons of 12 semiconductors and 13% off for the holes of nine, which were mostly too light."}, "notes": ["A carrier's mass is the harmonic mean over directions.", "The distance to the next band is the least at one k-point, among the states within 0.1 eV of the edge.", "Real 4f levels, which are left out, can lie within the gap, and then take the place of a band edge.", "Coordinates of k are in the reciprocal axes of the conventional cell.", "The remaining notes are on the crystal's structure and ground state.", "Pr and Tb are calculated as trivalent, with their 4f electrons held in the core, so those moments and levels are left out. Their PAW files are pslibrary's, regenerated with an added f projector that was set by agreement with VASP.", "The gap in r²SCAN+rVV10 is usually too narrow, but the 4f levels that are left out, above all Pr's and Tb's, can really lie inside a wide gap, and make the real one narrower still."], "values": {"electron_mass_mₑ": 0.56, "electron_masses_by_direction_mₑ": {"along b": 0.51, "at 2° from a": 0.52, "at 2° from the normal to the ab plane": 0.71}, "electron_density_of_states_mass_mₑ": 1.3, "effective_density_of_conduction_states_at_300_K_per_cm3": 3.9e+19, "conduction_bottom_at": "zone-boundary point k = (0, 1, 0)", "distance_to_the_next_conduction_band_eV": 0.36, "hole_mass_mₑ": 0.94, "hole_masses_by_direction_mₑ": {"along b": 0.68, "along a": 0.68, "normal to the ab plane": 3.9}, "hole_density_of_states_mass_mₑ": 1.8, "effective_density_of_valence_states_at_300_K_per_cm3": 6.1e+19, "valence_top_at": "Γ", "distance_to_the_next_valence_band_eV": 0.0}, "structure": {"cell": {"a": 7.228, "b": 12.519, "c": 7.999, "beta": 107.54}, "sites": [["Rb", "2a", 0, 0, 0], ["Rb", "4g", 0, 0.3319, 0], ["Pr", "4h", 0, 0.1666, 0.5], ["Tb", "2d", 0, 0.5, 0.5], ["S", "4i", 0.2428, 0, 0.6992], ["S", "8j", 0.2283, 0.3381, 0.6991]], "relaxed_in": "r²SCAN+rVV10", "starting_structure": "a calculated one from the Alexandria database"}, "ground_state": {"method": "r²SCAN+rVV10", "program": "our DFT code", "energy_above_hull_meV_per_atom": 4, "magnetic_order_without_4f_moments": "none"}, "notes_on_the_results": {"notes": ["Two bands meet at the valence top, to within 5 meV."]}, "run_times": {"this_property": ["Our DFT code, r²SCAN+rVV10 single point with band energies, 6 runs (12 atoms, 30 k-points): from 12 s (bands at 194 k-points) to 69 s (bands at 320 k-points) on 16 vCPUs (Intel Xeon), summing to 3.2 min.", "BoltzTraP2, band interpolation and Boltzmann transport (12 atoms, 8 bands, 753 irreducible k-points): 63 s on 4 vCPUs (AMD EPYC).", "Together these used 55 vCPU-minutes."]}}